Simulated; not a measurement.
{"formula": "K3ErTm2Se6", "space_group": "C2/m", "property": "refractive index and optical absorption", "method": {"name": "r²SCAN+rVV10 by independent particles, moved to HSE06's gap, without excitons, local fields, phonons or spin–orbit coupling", "program": "our DFT code", "known_error": "We have no test with 4f electrons held in the core, and in our tests on 54 other crystals with direct gaps over 1.2 eV, it missed the refractive index measured below the gap by 3% on average."}, "notes": ["The 4f electrons of Er and Tm are held in the core, so every transition from or to them is missing, and the real crystal can absorb light below these onsets.", "The onsets share the error of HSE06's gap. In our tests on six semiconductors with 4f electrons in the core, HSE06's gap was narrower than the measured one, mostly an edge of absorption, by 0.35 eV on average and by up to 0.6.", "Coordinates of k are in the reciprocal axes of the conventional cell.", "The remaining notes are on the crystal's structure and ground state.", "Er and Tm are calculated as trivalent, with their 4f electrons held in the core, so those moments and levels are left out. Their PAW files are pslibrary's, regenerated with an added f projector that was set by agreement with VASP.", "Tm's empty 4f level may really lie below the conduction band, and narrow the gap.", "The gap in r²SCAN+rVV10 is usually too narrow, unless a real 4f level lies inside it."], "structure": {"cell": {"a": 7.133, "b": 12.354, "c": 7.911, "beta": 107.5}, "sites": [["K", "2a", 0, 0, 0], ["K", "4g", 0, 0.3336, 0], ["Er", "2d", 0, 0.5, 0.5], ["Tm", "4h", 0, 0.1667, 0.5], ["Se", "4i", 0.234, 0, 0.7051], ["Se", "8j", 0.2357, 0.3328, 0.7052]], "relaxed_in": "r²SCAN+rVV10", "starting_structure": "a calculated one from the Alexandria database"}, "values": {"refractive_index_at_long_wavelengths": 2.27, "electronic_permittivity": 5.15, "refractive_index_at_589_nm": 2.4, "refractive_index_at_589_nm_by_polarisation": {"perpendicular to the ab plane": 2.3, "along a": 2.45, "along b": 2.45}, "birefringence_at_long_wavelengths": 0.116, "birefringence_at_589_nm": 0.158, "abbe_number": 12, "onset_of_direct_absorption_at_1_per_μm_eV": 3.68, "onset_above_band_gap_eV": 0.92, "onset_of_direct_absorption_at_10_per_μm_eV": 3.76, "direct_absorption_at_589_nm_per_μm": 0, "efficiency_of_an_ideal_solar_cell_0.5_μm_thick_by_direct_absorption_percent": 0.5}, "ground_state": {"method": "r²SCAN+rVV10", "program": "our DFT code", "energy_above_hull_meV_per_atom": 0, "magnetic_order_without_4f_moments": "none"}, "notes_on_the_results": {"notes": ["Every transition is moved up by 0.51 eV, which makes the least direct gap 3.34 eV, as in HSE06. The band gap in HSE06 is 2.76 eV, and without phonons nothing is absorbed between the two.", "The transition across r²SCAN+rVV10's least direct gap, at a point near k = (0, 0.89, 0), is forbidden or nearly so: its Kane energy 2|p|²/m is under 0.01 eV. The first transition at that point whose mean Kane energy is 1 eV or more lies 0.44 eV higher.", "Direct absorption that is under 1 per μm, but can still matter in a thick piece, begins at the least direct gap of 3.34 eV.", "The polarisations' onsets lie close together: their spread, from where one reaches 1 per μm to where all do, is 0.06 eV.", "Up to 10 eV, the mean ε₂, smoothed by 0.1 eV, has peaks of 9.7 at 4.2 eV, 8.4 at 6.8 eV and 8.1 at 7.7 eV.", "Sunlight (AM1.5G) offers 3.5 mA/cm² above the band gap of 2.76 eV, of which a film 500 nm thick on a mirror, with no reflection at its front, absorbs 0.2 by direct transitions. With only the radiative loss of a perfect absorber with that gap, a film's efficiency would be 0.5%. With so indirect a gap a real film also absorbs with a phonon's help, as silicon does, and could be far more efficient."]}, "run_times": {"this_property": ["Our DFT code, HSE06 single point with band energies (12 atoms, 30 k-points, bands at 5 k-points): 5.5 min on 16 vCPUs (Intel Xeon).", "Our DFT code, r²SCAN+rVV10 single point with independent-particle optics (12 atoms, 60 k-points, 30-point k-mesh for the optics, 153 bands, k·p interpolation between the k-points): 3.7 min on 4 vCPUs (Intel Xeon).", "Our DFT code, r²SCAN+rVV10 single point with independent-particle optics (12 atoms, 60 k-points, 1 k-point for the optics, 41 empty bands): 69 s on 4 vCPUs (Intel Xeon).", "Together these used 1.8 vCPU-hours."]}}